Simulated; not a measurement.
{"step": "Al(CH3)2Cl* → Al(CH3)2* + Cl*", "covered_by": "(Cp)*, 6 in the cell, or 3.7 a nm²", "abbreviations": {"Cp": "cyclopentadienyl, C5H5"}, "face": "NiAl(110)", "about": "Part of a network of reactions for the thermal atomic layer deposition of NiAl on itself. The slab was cut from the crystal at rev-vdW-DF2's lattice (a = 2.881 Å), and is 6.2 Å thick, with its lowest 50% of atoms held and Al and Ni outermost. In rev-vdW-DF2 it had the lowest surface energy of 8 endings of 5 low-index faces that aren't polar, each in its smallest cell, at chemical potentials midway between those of the film's equilibria with its two neighbouring solids. In rev-vdW-DF2's tests of this slab with Cl, CO and an adatom, a finer k-mesh than the energies' moved an energy of adsorption by up to 0.02 eV (1.2%), a wider cell (where the site was the same) by 0.01 eV (1.1%), and more held layers by 0.04 eV (2.9%), where the percentages are of those energies' mean size.", "method": "Plane-wave PAW DFT in our DFT code. rev-vdW-DF2 made the structures and vibrations, from starts that learned potentials proposed, and r²SCAN+rVV10, optB88-vdW and RPBE are single points on those structures. optB88-vdW is close kin to rev-vdW-DF2, so their agreement shows little. RPBE has no dispersion, so it binds large fragments too weakly, to the slab and to each other. A star marks what is adsorbed. Energies are electronic, with no zero-point energy unless they say so. PET-MAD ran with D3 dispersion. The slab is Al56Ni56, with its lowest 56 atoms held, in a cell of 1.64 nm² by 27.5 Å, with a dipole correction. Its k-mesh is 2×2 shifted for structures and 3×3 for energies, which are extrapolated from a Gaussian smearing of 0.2 eV. Each energy had a search for lower electronic states. rev-vdW-DF2's also tested for a magnet, and the other methods have spin only where it found one. In a bond or a structure the slab's atoms are marked (s) and the layer's (l), and z is from the slab's highest atom under the layer alone. Atoms count as bonded within 1.22 times the sum of their covalent radii plus 0.1 Å, and hollows of different stacking aren't told apart. Wavenumbers are with the slab held still, so by the reduced mass the stretch of a bond to one of its atoms is too low, by up to about half where that atom is much the lighter. The layer is held still too, so the stretch of a heavy atom's bond to one of its light atoms can be several times too low. The layer's copies are spectators, and whatever the equation names is added to them. Every structure has that same count, which stay whole on the slab but are arranged anew, and its energy is taken against the layer alone, as its own search arranged it, which needn't be the lowest way. What is added can squeeze the spectators into the rest of a small cell, which can cost more than on a wide face at this coverage. Only a metal atom that is added, bare or in a complex, may bond to spectators, and not if one of its ligands is their like. Any other bond to one counts as another species, and so as another step. Whether such a layer would form, or last at a process's temperature, isn't tested here. Each reactant and product is at its lowest found, in a cell of its own with the whole layer. But Al(CH3)2Cl* was sought by landing the free molecule, so a lower form may lie behind a barrier. A path may pass through such a form, and the values still count from the given one.", "the_layer_alone_in_rev-vdW-DF2": {"copies_by_their_bonds": {"C to 1 Al (×2); C to 1 Ni": 3, "C to 1 Al; C to 1 Ni": 2, "C to 1 Al (×2); C to 1 Al and 1 Ni": 1}}, "search": "The learned potential PET-MAD began 18 scans and 40 guesses with the bonds half made, tried tops in 64 further arrangements of the spectators, and refined the lowest. DFT tried 3 of its lowest paths, and a lower one may exist. Moves between sites, of the spectators too, are taken to be faster than the step.", "known_errors": ["Against 15 barriers of small molecules on Ru, Rh, Ir and NiAl, derived from measurements (three are those of functionals that match molecular beams, one of them RPBE), the mean absolute error was 0.41 eV (46% of the mean size) in rev-vdW-DF2, 0.50 (55%) in r²SCAN+rVV10, 0.35 (39%) in optB88-vdW and 0.16 (18%) in RPBE. On average rev-vdW-DF2 put the 7 from the gas 0.56 eV (77%) too low, the 5 splittings on the surface 0.29 eV (31%) too low and the 3 recombinations 0.28 eV (22%) too high. In rev-vdW-DF2, 29 differences between them of over 0.2 eV (0.87 on average) were 58% off, and 86% had the right sign. So rev-vdW-DF2 missed our pass mark (0.2 eV and 25%, with differences under 50% off and 85% right in sign). RPBE met it. Trends between faces are barely tested. No measured case had a halogen, a precursor or a large ligand, or was on Mo or a silicide.", "In all 26 whole reactions that were checked against tabulated enthalpies (of metal halides, carbonyls and RuO₄), all four methods put the way from the gaseous precursor to the film too far uphill, by a mean 1.6 to 1.9 eV a molecule (47% to 57% of the mean size). Their spread doesn't show this error, and how it's shared among the steps is unknown.", "That check is of clean faces. Among spectators only two values were checked, water's binding among O on Ru and CO's barrier to burning among O on Rh (with 0.44 of a layer, against the measured 0.5), and the mean absolute error was 0.18 eV (20% of the mean size) in rev-vdW-DF2, 0.33 (37%) in r²SCAN+rVV10, 0.18 (21%) in optB88-vdW and 0.27 (30%) in RPBE. These are too few for a pass.", "A lower arrangement may exist. A fragment that is no step's reactant has seldom had such a start.", "Of 161 random states and tops on covered faces, a search twice as long from another seed found one lower by over 0.1 eV for 29 (18%), by 1.12 eV at most, and only a higher one for 25. It found one for 1 of the 2 that had none.", "In 14 random cases with no spin in the narrower cells, VASP's r²SCAN+rVV10 gave the saddles' heights over their two ends within 0.008 eV of this program's on average (1.0% of their mean size), and 0.04 eV at worst."], "outcome": "On the lowest proposed path DFT couldn't converge this step's saddle, so the barrier is only an estimate, which may be too high or too low. The top is no stationary point: DFT relaxed it with its reacting coordinates held where PET-MAD's path was highest, and with springs on any other bond within the adsorbate that was about to part. Its distances from the slab were held too, as a first relaxation slid away from that point or was otherwise unsound. ", "top_above_the_reactants_eV": {"clean": {"rev-vdW-DF2": 0.21, "r²SCAN+rVV10": 0.13, "optB88-vdW": 0.27, "RPBE": 0.31}}, "top_above_the_free_molecule_eV": {"clean": {"rev-vdW-DF2": -0.95, "r²SCAN+rVV10": -1.15, "optB88-vdW": -0.95, "RPBE": 0.05}}, "in_rev-vdW-DF2": {"apart": {"Al(CH3)2Cl*": "it lies clear of the slab; Al to a spectator's C", "Al(CH3)2*": "Al to 1 Al and 1 Ni"}, "at_the_top": {"bonds_to_the_slab_Å": {"Cl10–Al(s)": [2.42], "Cl10–Ni(s)": [2.44]}, "own_bonds_Å": {"Al1–C2": 1.94, "Al1–C6": 1.96}, "bader_charge_e": 0.04, "bader_charges_e": {"Al1": 2.23, "C2": -0.75, "C6": -0.73, "Cl10": -0.74}, "work_function_eV": {"the_layer_alone": 3.99, "with_it": 4.25}, "wavenumbers_cm-1": "17 49 67 79 90 100 104 137 161 174 187 288 577 584 614 670 701 729 1181 1191 1395 1399 1401 1407 2930 2932 2996 2998 3016 3022", "to_the_nearest_spectators_Å": ["Al1–C(l) 2.06", "Al1–C(l) 2.41", "H9–H(l) 2.17", "Cl10–H(l) 2.66"]}}, "notes": ["Al(CH3)2Cl* is bound differently on the clean face (Al to 1 Al and 1 Ni; Cl to 1 Al), so the two faces' values are of unlike states.", "Some of the clean face's values are from a cell of another width.", "The two faces' tops are bound in unlike ways, so their difference includes a change of path."], "doubts": ["Some of these results are doubtful; see the notes after them."], "notes_on_the_results": {"doubts": ["In rev-vdW-DF2 1 of 4 starts of Al(CH3)2* didn't stay as they were. The lowest of those bonded to a spectator, or changed or pushed off one, 0.49 eV below the given state, which may be short-lived."]}, "run_times": ["a search for a fragment's layers with the learned potential PET-MAD (212 atoms): 7,617 s on 16 vCPUs (AMD EPYC).", "anneals by molecular dynamics, and relaxations with a learned potential, and not DFT (172 atoms): 111 s on one shared H100.", "relaxations with a learned potential, and not DFT (172 atoms): 2 s on one shared H100.", "rev-vdW-DF2 relaxation of a slab in our DFT code, 4 runs (172 atoms): 369 to 647 s each on 16 vCPUs (AMD EPYC).", "rev-vdW-DF2 single point on a slab in our DFT code, with a search for lower electronic states, 3 runs (172 to 182 atoms): 61 to 897 s each on 16 vCPUs (AMD EPYC).", "a search for a fragment's poses with the learned potential PET-MAD (122 atoms): 1,490 s on 16 vCPUs (Intel Xeon).", "a search for a step's saddles with the learned potential PET-MAD, 2 runs (122 to 182 atoms): 1,273 to 4,576 s each on 16 vCPUs (Intel Xeon).", "a search for a fragment's poses among spectators with the learned potential PET-MAD (182 atoms): 2,717 s on 16 vCPUs (AMD EPYC).", "rev-vdW-DF2 search for a saddle and its ends in our DFT code, with the learned potential PET-MAD choosing the steps, 2 runs (182 atoms): 2,187 to 6,127 s each on 16 vCPUs (AMD EPYC, Intel Xeon).", "a run of our DFT code that needed more memory (172 atoms): 1,799 s on 16 vCPUs (Intel Xeon).", "rev-vdW-DF2 single point on a slab in our DFT code, with a search for lower electronic states (172 atoms): 760 s on 32 vCPUs (Intel Xeon).", "r²SCAN+rVV10 single point on a slab in our DFT code, with a search for lower electronic states, 2 runs (172 to 182 atoms): 309 to 625 s each on 16 vCPUs (AMD EPYC, Intel Xeon).", "optB88-vdW single point on a slab in our DFT code, with a search for lower electronic states, 2 runs (172 to 182 atoms): 138 to 194 s each on 16 vCPUs (AMD EPYC, Intel Xeon).", "RPBE single point on a slab in our DFT code, with a search for lower electronic states, 2 runs (172 to 182 atoms): 76 to 112 s each on 16 vCPUs (AMD EPYC, Intel Xeon).", "rev-vdW-DF2 relaxation of a held top in our DFT code, with the learned potential PET-MAD choosing the steps (182 atoms): 310 s on 16 vCPUs (AMD EPYC).", "rev-vdW-DF2 force constants of an adsorbate by finite differences in our DFT code, 2 runs (182 atoms): 1,387 to 1,817 s each on 16 vCPUs (AMD EPYC, Intel Xeon)."]}